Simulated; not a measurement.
{"fragment": "Al(acac)Cl", "formula": "AlC5H7O2Cl", "abbreviations": {"acac": "acetylacetonate, C5H7O2"}, "face": "Al₃Sc(111)", "about": "Part of a network of reactions for the thermal atomic layer deposition of Al3Sc on itself. The slab was cut from the crystal at rev-vdW-DF2's lattice (a = 4.094 Å), and is 7.3 Å thick, with its lowest 50% of atoms held and Al and Sc outermost. In rev-vdW-DF2 it had the lowest surface energy of 9 endings of 5 low-index faces that aren't polar, each in its smallest cell, at chemical potentials midway between those of the film's equilibria with its two neighbouring solids. In rev-vdW-DF2's tests of this slab with Cl, CO and an adatom, a finer k-mesh than the energies' moved an energy of adsorption by up to 0.03 eV (2.3%), a wider cell (where the site was the same) by 0.04 eV (2.8%), and more held layers by 0.11 eV (7.6%), where the percentages are of those energies' mean size.", "method": "Plane-wave PAW DFT. rev-vdW-DF2 made the structures and vibrations, from starts that learned potentials proposed, and r²SCAN+rVV10, optB88-vdW and RPBE are single points on those structures. optB88-vdW is close kin to rev-vdW-DF2, so their agreement shows little, and RPBE has no dispersion, so it binds large fragments too weakly. A star marks what is adsorbed. Each fragment is alone in its cell on a clean face, where a film that grows is crowded and rough. Energies are electronic, with no zero-point energy unless they say so. The slab is Al48Sc16, with its lowest 32 atoms held, in a cell of 1.16 nm² by 25 Å, with a dipole correction. Its k-mesh is 2×2 shifted for structures and 3×3 shifted for energies, which are extrapolated from a Gaussian smearing of 0.2 eV. Each energy had a search for lower electronic states. rev-vdW-DF2's also tested for a magnet, and the other methods have spin only where it found one. Free molecules and solids were relaxed in rev-vdW-DF2 too, in cells and meshes of their own, and each method has one cutoff for them and the slab. Atoms count as bonded within 1.22 times the sum of their covalent radii plus 0.1 Å, and hollows of different stacking aren't told apart. Wavenumbers are with the slab held still, so by the reduced mass the stretch of a bond to one of its atoms is too low, by up to about half where that atom is much the lighter.", "search": "The learned potential PET-MAD relaxed 112 starts, which were made by docking it at random sites. It then tried 96 changes to the lowest. Another learned potential relaxed 144 more starts. DFT relaxed 5 of the proposed structures.", "known_errors": ["Against 9 binding energies of H, O and small molecules on Ru, Rh and Ir, derived from measurements, the mean absolute error was 0.33 eV (29% of the mean size) in rev-vdW-DF2, 0.49 (43%) in r²SCAN+rVV10, 0.33 (29%) in optB88-vdW and 0.29 (25%) in RPBE. In rev-vdW-DF2, all of them were too strong. RPBE's error is mostly that of NH₃ and two alkanes, which it binds too weakly or not at all. In rev-vdW-DF2, 7 differences between them of over 0.2 eV (0.61 on average) were 25% off, and 100% had the right sign. So rev-vdW-DF2 missed our pass mark (0.2 eV and 25%, with differences under 50% off and 85% right in sign). Trends between faces are barely tested. No measured case had a halogen, a precursor or a large ligand, or was on Mo or a compound.", "In all 26 whole reactions that were checked against tabulated enthalpies (of metal halides, carbonyls and RuO₄), all four methods put the way from the gaseous precursor to the film too far uphill, by a mean 1.6 to 1.9 eV a molecule (47% to 57% of the mean size). Their spread doesn't show this error, and how it's shared among the steps is unknown.", "A random 75 early fragments were searched again, about three times as hard and from another seed. In rev-vdW-DF2 that found a state over 0.1 eV lower (3% of a mean formation energy) in 6 of them, by at most 0.8 eV. The larger ones among them had had about 50 to 65 starts on PET-MAD, where later ones have 112."], "first_starts_that_became_something_else_on_PET-MAD": {"Al(acac)* + Cl*": 8, "Al(cyclo[C(CH3)(O)C(CH3)(O)CH])Cl*": 2, "Al(CH3C(O)CC(CH3)O)Cl* + H*": 1, "AlO(CH3CCHC(CH3)O)Cl*": 1}, "formation_energy_eV": {"reaction": "Al(solid) + 5 CH4(g) + 2 H2O(g) + HCl(g) → Al(acac)Cl* + 9 H2(g)", "rev-vdW-DF2": 1.16, "r²SCAN+rVV10": 1.68, "optB88-vdW": 0.75, "RPBE": 3.49, "range": "2.74 eV, 155% of their mean size (0.93 eV without RPBE)", "signs": "agree"}, "in_rev-vdW-DF2": {"bonded": "Al to 1 Al and 1 Sc; Cl to 1 Sc", "bonds_to_the_slab_Å": {"Al1–Al(s)": [2.54], "Al1–Sc(s)": [3.1], "Cl16–Sc(s)": [2.78]}, "own_bonds_Å": {"C2–C6": 1.5, "Al1–O7": 1.82, "C6–O7": 1.31, "C6–C8": 1.42, "C8–C10": 1.42, "C10–C11": 1.5, "Al1–O15": 1.82, "C10–O15": 1.31, "Al1–Cl16": 2.19}, "bader_charge_e": -0.56, "bader_charges_e": {"Al1": 1.48, "C2": 0.02, "C6": 0.67, "O7": -1.31, "C8": -0.15, "C10": 0.67, "C11": 0.02, "O15": -1.31, "Cl16": -0.84}, "work_function_eV": {"clean": 4.43, "with_it": 3.94}, "d_band_centre_of_the_bonded_atoms_when_clean_eV": 1.95, "largest_move_of_a_slab_atom_Å": 0.25, "wavenumbers_cm-1": "44 50 56 80 90 108 122 161 171 173 180 200 226 278 337 369 393 427 471 530 595 628 687 786 909 915 980 991 1002 1004 1153 1269 1329 1347 1348 1387 1402 1412 1421 1449 1470 2924 2927 2975 2977 3039 3040 3072", "poses_and_their_eV_above_it_on_the_structures_mesh": [["Al to 1 Al and 1 Sc; Cl to 1 Sc", 0.0], ["Al to 1 Al and 1 Sc; C to 1 Sc; C to 1 Al and 1 Sc; O to 1 Al and 1 Sc", 0.04], ["Al to 2 Al and 1 Sc; C to 1 Sc (×2); O to 1 Sc; C to 1 Al and 1 Sc; O to 1 Al and 1 Sc", 0.06], ["Al to 2 Al and 1 Sc; C to 1 Al; C to 1 Al and 1 Sc; C to 1 Sc; H to 1 Sc; O to 1 Al; Cl to 1 Sc", 0.09]], "structure_Å": "Al1 0.00 0.00 2.19; C2 3.65 -1.31 3.41; H3 3.70 -1.07 4.49; H4 4.22 -0.54 2.88; H5 4.13 -2.29 3.25; C6 2.22 -1.31 2.99; O7 1.64 -0.14 2.98; C8 1.49 -2.51 2.83; H9 2.05 -3.45 2.92; C10 0.09 -2.57 2.99; C11 -0.59 -3.84 3.40; H12 0.05 -4.71 3.27; H13 -0.87 -3.74 4.47; H14 -1.53 -3.98 2.84; O15 -0.67 -1.50 2.97; Cl16 -1.00 1.84 2.81; Sc(s) -1.06 1.96 0.03; Al(s) 0.40 -0.52 -0.27"}, "doubts": ["Some of these results are doubtful; see the notes after them."], "notes_on_the_results": {"doubts": ["In DFT 1 of its 5 starts didn't stay whole, and the lowest of those became Al(CH3CCHC(CH3)O)Cl* + O*, so this minimum may be a high and short-lived one, whose energy is no guide to how strongly the face binds it."]}, "run_times": ["a search for a fragment's poses with the learned potential PET-MAD (80 atoms): 703 s on 16 vCPUs (Intel Xeon).", "relaxations with a learned potential, and not DFT (80 atoms): 37 s on one shared H100.", "rev-vdW-DF2 relaxation of a slab, 6 runs (64 to 80 atoms): 17 to 416 s each on 16 vCPUs (AMD EPYC, Intel Xeon).", "rev-vdW-DF2 single point on a slab, with a search for lower electronic states, 4 runs (64 to 80 atoms): 14 to 188 s each on 16 vCPUs (AMD EPYC).", "r²SCAN+rVV10 single point on a slab, with a search for lower electronic states, 2 runs (64 to 80 atoms): 59 to 156 s each on 16 vCPUs (AMD EPYC, Intel Xeon).", "optB88-vdW single point on a slab, with a search for lower electronic states, 2 runs (64 to 80 atoms): 23 to 84 s each on 16 vCPUs (AMD EPYC, Intel Xeon).", "RPBE single point on a slab, with a search for lower electronic states, 2 runs (64 to 80 atoms): 12 to 38 s each on 16 vCPUs (AMD EPYC).", "rev-vdW-DF2 force constants of an adsorbate by finite differences in the DFT code, 3 runs (80 atoms): 272 to 361 s each on 16 vCPUs (AMD EPYC, Intel Xeon)."]}